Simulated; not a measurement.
{"formula": "Sc3Mg", "space_group": "Immm", "property": "magnetic ground state among collinear orders", "method": {"name": "r²SCAN", "program": "dft", "known_error": "On metals with no moment on V to Ni or in an f shell in our tests, it told rightly whether a magnet has a net moment or is an antiferromagnet in 4 of 7, gave moments to 7 of 18 that have no magnetic order, and made weak magnets' moments several times too large. Its competing phases and elements may have used any of our builds. Put on one zero, their energies agreed within 0.13 meV per atom in nine of ten, but about one magnetic run in fifty ended in another state."}, "caution": "Some of these results are doubtful; see the notes after them.", "values": {"magnetic_order": "none", "kind_of_order_is_decided_in_this_method": true, "net_moment_μB_per_formula_unit": 0.0}, "structure": {"cell": {"a": 3.643, "b": 5.013, "c": 10.525}, "sites": [["Sc", "2a", 0, 0, 0], ["Sc", "4j", 0.5, 0, 0.2668], ["Mg", "2c", 0.5, 0.5, 0]], "relaxed_in": "r²SCAN", "starting_structure": "a calculated one from the Alexandria database"}, "ground_state": {"method": "r²SCAN", "program": "dft", "energy_above_hull_meV_per_atom": 43}, "notes_on_the_results": {"notes": ["Another structure of this formula, one from Alexandria in space group P4/mmm, lies 20 meV per atom below the crystal.", "No lower state came from starting with parallel or opposed spins."]}}